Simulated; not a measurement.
{"formula": "Tl3PaU2Se6", "space_group": "C2/m", "property": "magnetic ground state among collinear orders", "method": {"name": "r²SCAN+rVV10", "program": "dft", "known_error": "On compounds of Ce, Yb and the actinides in our tests, it told rightly whether a magnet has a net moment or is an antiferromagnet in 29 of 41, and gave moments to 30 of 43 that have no magnetic order. Its competing phases and elements may have used any of our builds. Put on one zero, their energies agreed within 0.13 meV per atom in nine of ten, but about one magnetic run in fifty ended in another state."}, "notes": ["The moments are spins alone, and a site's is that within a sphere whose radius is about 0.4 of its atom's shortest bond.", "A label such as Se1 counts that element's sites, in the structure's order.", "The values with spin–orbit coupling rest on a further run, with no atom moved and the spins started along c. All the others leave it out. A small change in an actinide's spin doesn't show that the coupling matters little.", "Few compounds of Pa have been made, so a missing competing phase is likelier than usual.", "A partly filled 5f shell has several states in r²SCAN, and a calculation can end in one that is up to 0.1 eV per atom above the lowest, with another gap and another ranking of the magnetic orders.", "The moments on protactinium and uranium are the spins alone, without the orbital moment, which opposes the spin and is usually as large or larger. The real moments on protactinium and uranium, and their order, may be quite different, or they may vanish.", "r²SCAN puts the filled 5f levels of protactinium and uranium too high and the empty ones too low, which can close a gap.", "r²SCAN+rVV10 can give a metal moments that are too large, or that the real one lacks, and can choose the wrong order."], "caution": "Some of these results are doubtful; see the notes after them.", "values": {"magnetic_order": "antiferromagnetic", "kind_of_order_is_decided_in_this_method": false, "net_moment_μB_per_formula_unit": 0.0, "site_moments_μB": {"Pa": [1.23, -1.23], "U": [2.61, -2.61], "Se1": [0.03, -0.03]}, "with_spin_orbit": {"sizes_of_spin_moments_μB": {"Pa": 1.11, "U": 2.47}}, "without_it_on_the_same_k_points": {"sizes_of_spin_moments_μB": {"Pa": 1.23, "U": 2.61}}, "list_of_orders": [{"order": "the ground state's order (spins opposed in none of the Pa–U pairs at 4.11 Å, none of the U–U pairs at 4.12 Å and all of the Pa–U pairs at 8.25 Å)", "energy_meV_per_magnetic_atom": -0.9}, {"order": "parallel spins", "energy_meV_per_magnetic_atom": 0}, {"order": "spins opposed in half of the Pa–U pairs at 4.11 Å, 1/3 of the U–U pairs at 4.12 Å and all of the Pa–U pairs at 8.25 Å", "energy_meV_per_magnetic_atom": 49}, {"order": "spins opposed in all of the Pa–U pairs at 4.11 Å, 2/3 of the U–U pairs at 4.12 Å and none of the Pa–U pairs at 8.25 Å", "energy_meV_per_magnetic_atom": 76}]}, "structure": {"cell": {"a": 7.141, "b": 12.423, "c": 8.242, "beta": 106.93}, "sites": [["Tl", "2a", 0, 0, 0], ["Tl", "4g", 0, 0.3315, 0], ["Pa", "2d", 0, 0.5, 0.5], ["U", "4h", 0, 0.166, 0.5], ["Se", "4i", 0.2432, 0, 0.7153], ["Se", "8j", 0.2354, 0.3357, 0.7135]], "relaxed_in": "r²SCAN+rVV10", "starting_structure": "a calculated one from the Alexandria database"}, "ground_state": {"method": "r²SCAN+rVV10", "program": "dft", "energy_above_hull_meV_per_atom": 57}, "notes_on_the_results": {"notes": ["By their coarse meshes of k-points, the list's energies can be several meV off.", "The magnetic order is undecided, since the lowest states are too close to rank with confidence. One of them has a net moment of 8.0 μB per formula unit, and the values are for another. Spins are parallel out to 7.16 Å, and opposed in all of the Pa–U pairs at 8.23 Å and in all of the Pa–Pa pairs at 8.24 Å. The spins form alternating (001) layers, 7.9 Å apart.", "This is the lowest state found from 14 collinear starts. The list's distances and energies, per Pa or U atom, are from rougher runs with fewer k-points, on the structure relaxed from parallel spins. With the two compared states relaxed and with the full k-points, this state lies 1.1 meV per Pa or U atom below parallel spins. The list leaves out further states, from +66 up.", "Spin–orbit coupling takes the ground state's density of states at the Fermi level from 0.28 to 0.44 per eV per atom."]}}